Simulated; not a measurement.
{"material": "amorphous P₂O₅", "nominal_atomic_percent": {"O": 71.43, "P": 28.57}, "how_its_cells_were_made": "The learned potential PET-MAD-S 1.6 cooled 6 melts of about 98 atoms (starting temperature 2600 to 3500 K) at 58 to 77 K/ps, with its pressure corrected to DFT's, to 45% of their starting temperature, and then to 300 K in a few ps. VASP, in r²SCAN+rVV10 without spin, then relaxed each glass's atoms and volume at 0 K. Springs kept the hot anions from pairing. So fast a quench leaves more disorder than a real glass has, and the composition may really crystallise or unmix.", "cells": 6, "density": {"method": "The volume that VASP's r²SCAN+rVV10 gave after the learned potential's quench.", "known_error": "It was 4% from the measured density (root mean square) in 45 oxide glasses and dense films.", "g_per_cm3": 2.47}, "thermal_conductivity": {"method": "Calculated by the harmonic theory of Allen and Feldman, in r²SCAN+rVV10 without spin, by our plane-wave PAW DFT code. That relaxed each cell's atoms again at its volume, to 0.003 eV/Å, and found its force constants by perturbation theory, at 500 eV and Γ. They were interpolated to 4×4×4 wavevectors, with the long-ranged forces of the Born charges. A mode's diffusivity sums its couplings to the others by the heat flux, and we gave that sum's delta function a Gaussian's standard deviation of 1.5 meV, which is four spacings of the lower half of the modes. The modes have Bose–Einstein statistics, and the structure is frozen at every temperature. Anharmonicity, the long free paths of sound waves, any electrons' heat and a film's interfaces are left out.", "known_error": "It usually reads low, and it failed its check on films. For about 55 bulk oxide glasses at room temperature, it gave a median 0.8 of the measured value, and 0.65 to 1.1 for eight in ten. About a quarter of those were measured as diffusivities, which we multiplied by our own heat capacities. For 19 oxide and nitride films the median was 0.8 too, but that range was 0.5 to 1.6, and it predicted the changes between one laboratory's films no better than assuming none. In–Zn and In–Ga–Zn oxides read 0.45 to 0.75, and no oxide of Hf or Zr could be checked. Other temperatures are nearly unchecked, and the cold values can be much lower still, as Si₃N₄'s was at 100 K.", "numerical_tests": "In tests on three to fourteen oxide cells each, other k-points, a higher cutoff or HSE06 moved the value at 300 K by under 2%. Twice the atoms moved Al₂O₃'s by 2%, and SiO₂'s by −1 ± 8%. VASP's force constants, with our own sum, agreed within 3% in two cells.", "cautions": ["Some of these results are doubtful; see the notes after them."], "at_300_k_w_per_m_k": 0.565, "its_standard_error_over_the_cells": 0.02, "by_cell_at_300_k_w_per_m_k": {"1": 0.521, "2": 0.57, "3": 0.618, "4": 0.475, "5": 0.597, "6": 0.605}, "thermal_diffusivity_at_300_k_mm2_per_s": 0.309, "by_temperature_w_per_m_k": {"100 K": 0.283, "150 K": 0.383, "200 K": 0.46, "250 K": 0.518, "300 K": 0.565, "400 K": 0.631, "500 K": 0.675, "600 K": 0.704}, "notes_on_the_results": {"cautions": ["In cells 1 and 4, some interpolated modes away from Γ are imaginary, and are left out."]}}, "minimum_thermal_conductivity": {"method": "Cahill and Pohl's formula, for comparison, with the speeds of sound from Voigt's averages of VASP's r²SCAN+rVV10 elastic constants. For those a learned potential proposed how the ions follow a strain.", "known_error": "For about 75 oxides and nitrides, the value at 300 K was a median 1.0 times the measured one, and 0.7 to 1.6 for eight in ten. Such cells' Young's moduli average about a fifth under the measured ones, so the speeds are probably a tenth low.", "longitudinal_and_transverse_speeds_km_per_s": [4.22, 2.5], "at_300_k_w_per_m_k": 0.83, "at_high_temperature_w_per_m_k": 0.9}, "thermodynamics": {"method": "Our harmonic sums over the same r²SCAN+rVV10 modes of our DFT code, at constant volume.", "known_error": "They weren't checked against measurements. They leave out anharmonicity, expansion, the glass transition and the configurational entropy.", "heat_capacity_j_per_g_k": {"100 K": 0.288, "150 K": 0.433, "200 K": 0.554, "250 K": 0.654, "300 K": 0.738, "400 K": 0.866, "500 K": 0.955, "600 K": 1.02}, "vibrational_entropy_at_300_k_j_per_k_and_mole_of_atoms": 15.6, "zero_point_energy_mev_per_atom": 105.0}, "vibrations": {"method": "Our sums over the same harmonic r²SCAN+rVV10 modes and Allen–Feldman diffusivities of our DFT code, with the cells pooled. A participation ratio is 1 where all atoms share a mode's energy equally.", "known_error": "They weren't checked against measurements. In four cells of various glasses, VASP's wavenumbers agreed within about 5 cm⁻¹ (root mean square). So small a cell describes the lowest band poorly, and overstates a localised mode's participation ratio.", "columns": ["per cent of the modes", "their mean diffusivity in mm²/s", "per cent of the conductivity at 300 K", "their mean participation ratio at Γ", "per cent of the infrared intensity at Γ, by the Born charges of every cell"], "by_wavenumber_per_cm": {"0 to 100": [8.6, 0.553, 25.4, 0.51, 0.1], "100 to 200": [12.1, 0.342, 21.4, 0.43, 0.4], "200 to 300": [10.8, 0.28, 14.5, 0.38, 1.0], "300 to 400": [11.6, 0.281, 13.9, 0.45, 4.0], "400 to 500": [12.0, 0.274, 12.2, 0.45, 13.0], "500 to 600": [7.0, 0.197, 4.5, 0.38, 4.1], "600 to 700": [4.9, 0.139, 1.7, 0.3, 2.6], "700 to 800": [6.9, 0.185, 2.6, 0.29, 6.2], "800 to 900": [3.4, 0.085, 0.5, 0.15, 9.9], "900 to 1000": [4.5, 0.27, 1.4, 0.16, 28.8], "1000 to 1100": [4.6, 0.348, 1.4, 0.19, 11.3], "1100 to 1200": [4.2, 0.13, 0.4, 0.12, 4.3], "1200 to 1300": [0.3, 0.028, 0.0, 0.03, 0.7], "1300 to 1400": [6.4, 0.073, 0.1, 0.11, 10.8], "1400 to 1500": [2.8, 0.099, 0.1, 0.11, 2.9]}}, "dielectric_response": {"method": "Perturbation theory in r²SCAN+rVV10 by our DFT code, on a shifted 2×2×2 mesh, with the ions' part from the harmonic modes at Γ. One soft mode can dominate that part in a cell, so these are medians over every cell.", "known_error": "These weren't themselves checked against measurements. In 356 oxide cells both constants were a median 2% above those of a method in VASP, whose static constant erred by about 25% against measured oxides. That one was 1.6 to 1.8 times too high for five of nine films with much La or Zr, and only 0.4 to 0.6 of the four highest measured constants, those of Nb₂O₅, SrTa₂O₆, LaLuO₃ and a bismuth borate.", "electronic_dielectric_constant": 2.35, "static_dielectric_constant": 4.67, "mean_born_charges_e": {"O": -1.42, "P": 3.55}}, "run_times": ["r²SCAN+rVV10 relaxation, perturbation theory with a field and Allen–Feldman sums in our DFT code, 6 runs (98 atoms): 447 to 582 s each on 16 vCPUs (AMD EPYC)."]}